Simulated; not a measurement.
{"formula": "TiNb4Sn", "space_group": "Cmmm", "property": "Bader charges", "method": {"name": "r²SCAN, with Bader's analysis of the density", "program": "our DFT code", "known_error": "In our tests on over 100 crystals, our DFT code's and VASP's mean charges of an element differed by 0.01 e in the median, and by about 0.3 e at most, in perchlorates, where our DFT code's match a calculation with all the electrons."}, "notes": ["Sites are numbered by element in the order of the structure's list, and are given only where an element's atoms differ by 0.05 e or more.", "A Bader charge is not an oxidation state: in a salt it's usually smaller, and in an alloy it also counts how the atoms share the space.", "Our own script averages the atoms' charges, and gives any maximum of the density on a bond between two like atoms of a non-metal or metalloid to those atoms.", "Electrons between the atoms, as in an electride, count as an atom's unless the density has a maximum there.", "The values leave out spin–orbit coupling.", "The remaining notes are on the crystal's structure and ground state.", "r²SCAN can give a metal moments that are too large, or that the real one lacks, and can choose the wrong order."], "caution": "The crystal's structure or ground state is in some doubt; see the notes after the results.", "structure": {"cell": {"a": 3.492, "b": 13.785, "c": 4.579}, "sites": [["Ti", "2a", 0, 0, 0], ["Nb", "4i", 0, 0.3347, 0], ["Nb", "4j", 0, 0.1685, 0.5], ["Sn", "2c", 0.5, 0, 0.5]], "relaxed_in": "r²SCAN", "starting_structure": "a calculated one from the Alexandria database"}, "values": {"mean_charges_e": {"Ti": 0.94, "Nb": 0.05, "Sn": -1.13}, "charges_of_unlike_sites_e": {"Nb1": 0.02, "Nb2": 0.08}, "mean_basin_volumes_Å3": {"Ti": 12.3, "Nb": 18.5, "Sn": 24.1}}, "ground_state": {"method": "r²SCAN", "program": "our DFT code", "energy_above_hull_meV_per_atom": 49, "magnetic_order": "antiferromagnetic", "kind_of_order_is_decided_in_this_method": false}, "notes_on_the_results": {"notes": ["The remaining notes are on the crystal's structure and ground state.", "The magnetic order is undecided, since the lowest states are too close to rank with confidence."]}, "run_times": {"this_property": ["Our DFT code, r²SCAN single point with Bader charges (12 atoms, 480 k-points, spin-polarised): 60 s on 16 vCPUs (AMD EPYC)."]}}